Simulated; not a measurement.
{"formula": "Ca3LaTi4O12", "space_group": "Pm", "property": "relaxed structure and formation energy", "method": {"name": "r²SCAN+U (U = 1.4 eV on Ti)", "program": "dft", "known_error": "On oxides and halides with a U in our tests, it missed measured formation enthalpies by 0.03 eV per atom and volumes by 1% on average. Its competing phases and elements may have used one too. Put on one zero, their energies agreed within 0.13 meV per atom in nine of ten, but about one magnetic run in fifty ended in another state."}, "notes": ["A learned potential took the relaxation's first steps, and DFT finished it. No distortion of lower symmetry was looked for, except any that an order of spins or orbitals brings, so the crystal may be unstable against one.", "The hull is built from a list of measured and predicted phases of these elements, in the same method. Most of those were relaxed by a learned potential and then loosely by DFT, which in a few left the potential's cell as it was.", "The energies of the metals with a U, and of O₂, F₂ and Cl₂, each have a shift that is fitted to measured formation enthalpies.", "The states at the Fermi level are averaged over about 0.1 eV.", "A label such as Ca1 counts that element's sites, in the structure's order.", "The formation energy is relative to fcc Ca, double hcp La, Ti's fitted energy and O₂'s fitted energy.", "Our list of phases has no other structure of this formula, so none was compared.", "r²SCAN+U can choose the wrong magnetic order, or give one to a crystal that really has none."], "caution": "Some of these results are doubtful; see the notes after them.", "values": {"formation_energy_eV_per_atom": -3.488, "energy_above_hull_meV_per_atom": 0, "band_gap_eV": 0.0, "states_at_fermi_level_per_eV_per_atom": 0.15, "unenhanced_sommerfeld_coefficient_mJ_per_K2_per_mol_of_atoms": 0.36, "density_g_per_cm3": 4.64, "volume_Å3_per_atom": 11.51, "magnetic_order": "ferromagnetic", "kind_of_order_is_decided_in_this_method": true, "net_moment_μB_per_formula_unit": 1.0, "dimensions_of_bonding": 3, "is_polar": true, "nearest_neighbours_Å": {"Ti–O": 1.94, "Ca–O": 2.35, "La–O": 2.42}, "neighbours": {"Ca1, Ca2 and Ca3": "10 O (8 at 2.35 to 2.73 and 2 at 3.09 to 3.13 Å) [2 more O at 3.24 to 3.32 Å]", "La": "10 O at 2.42 to 3.05 Å [2 more O at 3.27 Å]", "Ti1 and Ti2": "6 O at 1.94 to 2.01 Å [TiO₆ octahedron]", "O1 and O2": "2 Ti at 1.94 Å (154 to 155° apart) and 4 Ca (2 at 2.35 to 2.48 and 2 at 3.09 to 3.13 Å)", "O3": "2 Ti at 2.01 Å (157° apart), 1 Ca at 2.36 Å and 2 La at 2.57 and 2.98 Å", "O4": "2 Ti at 2.01 Å (159° apart), 1 La at 2.42 Å and 2 Ca at 2.44 and 3.11 Å", "O5 and O8": "2 Ti at 1.97 to 1.98 Å (156° apart), 2 Ca at 2.41 to 2.65 Å and 1 La at 2.43 to 2.68 Å", "O6": "2 Ti at 1.97 Å (156° apart) and 3 Ca (1 at 2.39, 1 at 2.59 and 1 at 2.72 Å)", "O7": "2 Ti at 1.99 Å (152° apart), 2 Ca at 2.38 and 2.73 Å and 1 La at 2.63 Å"}, "shortest_distances_of_other_pairs_Å": {"Ca–Ti": 3.14, "La–Ti": 3.23, "Ca–La": 3.78, "Ti–Ti": 3.78, "Ca–Ca": 3.78}, "lowest_mixture_of_other_formulas": [{"formula": "Ca9LaTi10O30", "space_group": "P1", "share_of_atoms": 0.625, "formation_energy_eV_per_atom": -3.47, "structure_is_from": "the Materials Project"}, {"formula": "CaLaTi2O6", "space_group": "Pc", "share_of_atoms": 0.375, "formation_energy_eV_per_atom": -3.519, "structure_is_by_analogy": true}], "energy_above_that_mixture_meV_per_atom": 0}, "structure": {"cell": {"a": 5.431, "b": 7.724, "c": 5.487, "beta": 90.09}, "sites": [["Ca", "1a", 0, 0, 0], ["Ca", "1a", 0.4853, 0, 0.506], ["Ca", "1b", 0.5007, 0.5, 0.5826], ["La", "1b", 0.9872, 0.5, 0.075], ["Ti", "2c", 0.4924, 0.2445, 0.0434], ["Ti", "2c", 0.9931, 0.2453, 0.5428], ["O", "1a", 0.5694, 0, 0.07], ["O", "1a", 0.916, 0, 0.5564], ["O", "1b", 0.068, 0.5, 0.5374], ["O", "1b", 0.429, 0.5, 0.0208], ["O", "2c", 0.2004, 0.213, 0.2517], ["O", "2c", 0.2804, 0.2083, 0.7567], ["O", "2c", 0.7036, 0.293, 0.3311], ["O", "2c", 0.7805, 0.2818, 0.8309]], "relaxed_in": "r²SCAN+U (U = 1.4 eV on Ti)", "before_relaxation": {"source": "a guess, made by putting other elements into another crystal's structure, and relaxing or resizing it with learned potentials", "space_group": "Pm", "cell": {"a": 5.408, "b": 7.702, "c": 5.501, "beta": 90.09}, "sites": [["Ca", "1a", 0, 0, 0], ["Ca", "1a", 0.4852, 0, 0.5044], ["Ca", "1b", 0.5016, 0.5, 0.5806], ["La", "1b", 0.9862, 0.5, 0.0737], ["Ti", "2c", 0.4919, 0.2447, 0.0408], ["Ti", "2c", 0.9928, 0.2457, 0.5416], ["O", "1a", 0.5687, 0, 0.0711], ["O", "1a", 0.9174, 0, 0.5527], ["O", "1b", 0.0683, 0.5, 0.5365], ["O", "1b", 0.4312, 0.5, 0.015], ["O", "2c", 0.2024, 0.2151, 0.2518], ["O", "2c", 0.2781, 0.2078, 0.7567], ["O", "2c", 0.706, 0.2942, 0.327], ["O", "2c", 0.7787, 0.2804, 0.8262]]}}, "notes_on_the_results": {"notes": ["Through its 10 O, Ca1 shares faces with 2 Ca and 4 Ti, edges with 2 Ca, 2 La and 4 Ti, and corners with 8 Ca. Through its 10 O, Ca2 shares faces with 2 Ca and 4 Ti, edges with 4 Ca and 4 Ti, and corners with 4 Ca and 4 La. Through its 10 O, Ca3 shares faces with 2 La and 4 Ti, edges with 2 Ca, 2 La and 4 Ti, and corners with 8 Ca. Through its 10 O, La shares faces with 2 Ca and 4 Ti, edges with 4 Ca and 4 Ti, and corners with 4 Ca and 4 La. Through its 6 O, each Ti shares faces with 3 Ca and 1 La, edges with 3 Ca and 1 La, and corners with 6 Ti (Ti–O–Ti 152 to 159°).", "The relaxed crystal is itself among the listed phases, one built by analogy with a form of Ca₃YTi₄O₁₂.", "Occupations of the d shells' natural orbitals, out of 1 for each spin, with U = 1.4 eV on Ti: Ti1, majority 0.29, 0.28 × 2, 0.24, 0.19 and minority 0.27 × 2, 0.15 × 3; Ti2, majority 0.32, 0.28 × 2, 0.21, 0.20 and minority 0.27 × 2, 0.15 × 2, 0.14.", "The electrons with a U may settle in several states, and this is the lowest that a search found in this cell.", "Its Fermi level lies about 0.6 eV above a gap of about 2.8 eV, with 1 electron between them for every 20 atoms.", "The crystal comes out as a metal with its U, which suits insulators: a U favours moments, and an order of charges or orbitals that would open a gap can be missed."]}, "run_times": {"relaxation_and_ground_state": ["The learned potential PET-MAD, first guess at the structure, which DFT may not use (20 atoms): 14 s on 4 vCPUs (AMD EPYC).", "r²SCAN+U single point, 5 runs (20 atoms): from 16 s (24 k-points, spin-polarised, light settings) to 51 s (36 k-points, spin-polarised) on 4 vCPUs (AMD EPYC), summing to 2.6 min.", "r²SCAN+U single point, 37 runs (spin-polarised): from 21 s (20 atoms, 144 k-points, light settings) to 2.4 min (40 atoms, 200 k-points) on 16 vCPUs (AMD EPYC), summing to 33 min.", "r²SCAN+U search for the lowest filling of the orbitals, 2 runs (20 atoms, 12 k-points, spin-polarised, light settings): 2.0 to 4.7 min each on 4 vCPUs (AMD EPYC).", "r²SCAN+U relaxation (20 atoms, 180 k-points, spin-polarised, 5 steps): 67 s on 16 vCPUs (AMD EPYC).", "r²SCAN+U single point with band energies, 2 runs (20 atoms, 400 k-points, spin-polarised): 96 s (bands at 5 k-points) and 2.4 min (bands at 260 k-points) on 16 vCPUs (AMD EPYC).", "Together these used 11 vCPU-hours."]}}